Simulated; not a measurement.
{"material": "amorphous Ge₁₄Te₈₆", "family": "infrared chalcogenide glasses", "design": {"base": "Te", "second": "Ge", "second_percent": 14, "third": null, "third_percent": 0, "fourth": null, "fourth_percent": 0}, "nominal_atomic_percent": {"Ge": 14.0, "Te": 86.0}, "method": "One cell of this glass, which learned potentials quenched from the melt and DFT then relaxed. One cell's values scatter about the glass's. The melts were cooled under a load, which was chosen to bring six trial glasses near their measured densities. So fast a quench leaves more disorder than a real glass has, and the composition may really crystallise or unmix. VASP then calculated the cells in r²SCAN+rVV10 at one k-point, without spin. A cell counts as relaxed if no force is over 0.15 eV/Å. A learned potential proposes how the ions follow a strain or a field, and directions in which it slides are pinned. That can leave one cell's modulus a fifth too high. The moduli are Voigt's averages, an upper bound. Neighbours are counted within 0.4 Å of the sum of their covalent radii but not across four-membered rings, and their means are over the atoms. The mean bond length averages each kind of bond's median. The formation energy is from the elements' crystals and molecules, whose runs had their own cutoff and k-meshes, with no correction. The electrons' responses are plain r²SCAN's. The spectrum is of independent electrons on a finer mesh, with the empty bands raised by HSE06's shift. Tauc's line is fitted where α is 100,000 to 400,000 per cm. The index is at 1550 nm, from that spectrum alone. The index leaves out the defects' absorption, below the Tauc gap or under 0.25 eV in r²SCAN. A nearly gapless cell's index can be a fifth from the others'.", "check_against_measurements": {"summary": "Against measurements on chalcogenide films and glasses, this method's mean error, and its root-mean-square error in a change, were: density 3% low and 4% (32 cases, and 1 with no value); Young's modulus 14% low and 20% (32 cases); index 7% high and 11% (18 cases); dielectric constant κ 4% high and 24% (8 cases, and 2 with no value); Tauc gap 22% low and 29% (27 cases). Over amorphous materials of all sorts, they were 1% high and 2% for 50 bond lengths, and 1% high and 13% for 53 coordination numbers. Between like materials the Tauc gap did no better than predicting no change. There were too few cases to judge dielectric constant κ. No formation energy or thermal conductivity was compared.", "properties": {"density": {"bar": "met", "least_change_taken_as_resolved": "10%"}, "Young's modulus": {"bar": "missed, with an error in a change of 20%, against a bar of 13% and 44% for predicting no change", "least_change_taken_as_resolved": "22%"}, "refractive index": {"bar": "missed, with an error in a change of 11%, against a bar of 3.5% and 22% for predicting no change", "least_change_taken_as_resolved": "13%"}, "mean bond length": {"bar": "missed, with an error in a change of 2.7% among films, against a bar of 2% and 22% for predicting no change", "least_change_taken_as_resolved": "4%"}, "mean coordination number": {"bar": "missed, with an error in a change of 13% (15% among films), against a bar of 10% and 69% for predicting no change", "least_change_taken_as_resolved": "17%"}}, "failed": {"Tauc gap, between like materials": "an error in a change of 29%, against a bar of 9% and 24% for predicting no change"}}, "atoms_in_the_cell": {"Ge": 14, "Te": 86}, "density_g_per_cm3": 5.427, "youngs_modulus_gpa": 17.486, "mean_coordination": 2.44, "mean_bond_length_angstrom": 2.75, "formation_energy_ev_per_atom": 0.086, "bulk_modulus_gpa": 14.834, "shear_modulus_gpa": 6.707, "failures": [], "structure_from_the_learned_potential": {"cubic_cell_side_angstrom": 15.29, "positions_angstrom": {"Ge": [[3.138, 9.835, 3.909], [5.249, 7.038, 6.083], [4.443, 0.928, 7.061], [3.836, 13.151, 14.177], [13.039, 4.073, 13.169], [1.276, 4.11, 11.42], [8.43, 8.958, 7.414], [1.679, 8.782, 7.29], [2.673, 1.02, 9.974], [9.147, 5.722, 15.132], [6.092, 4.822, 1.714], [10.921, 1.576, 15.114], [11.21, 9.188, 1.421], [6.881, 13.547, 12.37]], "Te": [[5.225, 15.228, 13.479], [11.048, 3.066, 8.382], [5.947, 12.946, 5.784], [13.933, 12.333, 8.031], [5.229, 10.984, 14.734], [0.292, 15.182, 9.839], [7.524, 7.981, 0.131], [11.868, 0.462, 8.691], [10.437, 0.818, 2.303], [2.757, 12.449, 11.883], [6.944, 1.709, 6.771], [9.194, 11.168, 10.441], [11.253, 6.376, 6.398], [3.325, 5.133, 14.443], [15.188, 5.552, 13.214], [0.607, 8.27, 0.695], [0.587, 4.533, 1.895], [6.406, 10.319, 8.326], [12.595, 15.25, 13.911], [9.352, 7.149, 9.164], [0.099, 12.159, 15.039], [2.831, 11.048, 6.215], [13.91, 14.742, 1.6], [14.803, 3.507, 9.565], [0.777, 10.043, 2.805], [8.829, 13.22, 14.13], [7.519, 7.99, 5.139], [7.272, 13.586, 1.091], [1.707, 9.573, 9.877], [3.621, 1.688, 0.92], [3.297, 7.217, 12.642], [14.12, 1.029, 6.62], [12.158, 10.854, 14.897], [13.236, 3.144, 4.887], [8.708, 5.233, 5.844], [2.157, 13.876, 0.706], [8.749, 9.893, 1.875], [12.522, 3.527, 0.377], [11.342, 12.604, 11.365], [12.463, 9.682, 3.649], [11.614, 6.838, 0.463], [0.829, 2.04, 0.753], [13.863, 6.275, 9.602], [3.072, 5.668, 10.328], [10.126, 2.619, 5.825], [1.351, 9.953, 13.869], [10.489, 12.025, 3.656], [8.616, 4.543, 2.219], [5.468, 4.479, 5.909], [3.238, 7.257, 4.412], [2.708, 2.083, 12.337], [10.231, 15.249, 11.194], [14.483, 6.517, 6.877], [14.617, 10.807, 10.519], [9.317, 3.029, 11.562], [4.918, 7.968, 8.521], [10.252, 10.689, 6.602], [5.152, 10.787, 2.56], [7.989, 14.753, 5.455], [11.394, 13.102, 1.13], [12.255, 8.237, 12.383], [0.693, 3.859, 4.522], [4.287, 14.427, 9.005], [7.602, 14.885, 10.2], [5.503, 7.372, 2.065], [8.542, 2.139, 14.11], [10.958, 5.26, 12.012], [12.777, 14.156, 5.47], [2.994, 0.562, 4.961], [4.311, 13.646, 3.648], [1.247, 13.308, 7.899], [7.982, 7.585, 11.491], [7.703, 0.96, 1.786], [13.506, 1.869, 11.88], [0.189, 13.746, 12.379], [14.299, 9.348, 6.858], [14.802, 13.317, 3.833], [5.653, 11.254, 11.856], [6.011, 4.455, 14.397], [11.846, 5.77, 3.697], [4.492, 3.216, 3.135], [2.97, 2.836, 8.123], [12.6, 9.018, 9.568], [8.884, 12.696, 8.098], [14.152, 7.308, 3.556], [9.73, 9.236, 12.991]]}}, "structure_relaxed_by_dft": {"cubic_cell_side_angstrom": 15.423, "positions_angstrom": {"Ge": [[3.081, 10.001, 3.83], [5.167, 7.114, 6.084], [4.661, 0.925, 7.186], [3.808, 13.265, 14.319], [13.181, 4.064, 13.181], [1.334, 4.124, 11.494], [8.282, 9.019, 7.415], [1.662, 8.856, 7.243], [2.78, 1.148, 10.069], [9.183, 5.842, 15.269], [6.105, 4.948, 1.681], [10.965, 1.652, 15.176], [11.298, 9.276, 1.517], [6.861, 13.74, 12.5]], "Te": [[5.247, 15.383, 13.725], [11.334, 3.005, 8.609], [6.004, 13.151, 5.754], [14.225, 12.376, 8.195], [5.189, 11.086, 14.944], [0.423, 15.334, 9.872], [7.613, 8.186, 0.125], [11.934, 0.339, 8.789], [10.461, 0.935, 2.255], [2.816, 12.574, 11.968], [7.157, 1.723, 6.848], [9.41, 11.238, 10.461], [11.364, 6.436, 6.541], [3.363, 5.407, 14.613], [15.316, 5.588, 13.209], [0.687, 8.282, 0.653], [0.584, 4.512, 1.879], [6.36, 10.505, 8.37], [12.605, 15.402, 13.973], [9.025, 7.086, 9.124], [0.087, 12.204, 15.039], [2.789, 11.16, 6.173], [13.834, 14.639, 1.604], [15.034, 3.463, 9.619], [0.712, 10.1, 2.696], [8.861, 13.346, 14.171], [7.452, 8.046, 5.11], [7.423, 13.731, 1.08], [1.893, 9.686, 9.86], [3.594, 1.645, 1.008], [3.342, 7.365, 12.686], [14.211, 0.864, 6.692], [12.204, 10.986, 15.103], [13.356, 3.127, 5.026], [8.836, 5.27, 5.998], [2.081, 13.981, 0.678], [8.855, 10.018, 2.008], [12.656, 3.563, 0.262], [11.595, 12.696, 11.275], [12.548, 9.652, 3.79], [11.698, 6.968, 0.472], [0.833, 2.111, 0.615], [14.117, 6.274, 9.643], [3.207, 5.656, 10.474], [10.222, 2.7, 6.084], [1.39, 10.007, 13.945], [10.45, 11.96, 3.978], [8.615, 4.723, 2.25], [5.395, 4.555, 6.004], [3.227, 7.415, 4.325], [2.725, 2.096, 12.498], [10.318, 15.287, 11.33], [14.572, 6.567, 6.847], [14.96, 10.874, 10.665], [9.513, 2.989, 11.604], [4.869, 8.14, 8.542], [10.231, 10.753, 6.714], [5.118, 11.015, 2.55], [8.118, 14.889, 5.461], [11.401, 13.197, 1.252], [12.438, 8.168, 12.763], [0.64, 3.795, 4.513], [4.382, 14.636, 9.23], [7.679, 15.003, 10.308], [5.536, 7.529, 1.963], [8.585, 2.199, 14.156], [11.071, 5.256, 12.089], [12.871, 14.122, 5.59], [3.113, 0.64, 5.14], [4.294, 13.87, 3.679], [1.325, 13.412, 7.911], [8.102, 7.812, 11.591], [7.755, 0.984, 1.737], [13.642, 1.819, 11.933], [0.248, 13.887, 12.393], [14.397, 9.377, 6.979], [14.832, 13.324, 3.856], [5.703, 11.406, 12.052], [5.972, 4.464, 14.512], [11.998, 5.695, 3.882], [4.507, 3.322, 3.116], [3.256, 2.949, 8.194], [12.919, 8.953, 9.937], [8.918, 12.805, 8.172], [14.221, 7.294, 3.569], [9.949, 9.397, 13.066]]}}, "run_times": ["melt and quench on a learned NEP in LAMMPS, and an anneal on PET-MAD-S 1.6, 6 runs (100 atoms): 632 to 961 s each on 4 vCPUs (AMD EPYC, Intel Xeon).", "r²SCAN+rVV10 relaxation in VASP, 6 runs (100 atoms): 755 to 2,289 s each on 16 vCPUs (AMD EPYC, Intel Xeon).", "a step, with no result, 4 runs: 75 to 12,120 s each on 16 vCPUs (AMD EPYC, Intel Xeon).", "r²SCAN+rVV10 elastic constants in VASP, 6 runs (100 atoms): 879 to 3,059 s each on 16 vCPUs (AMD EPYC, Intel Xeon).", "HSE06 levels in VASP, 4 runs (100 atoms): 199 to 289 s each on 16 vCPUs (AMD EPYC).", "r²SCAN optical spectrum in VASP, 4 runs (100 atoms): 688 to 1,380 s each on 16 vCPUs (AMD EPYC)."]}